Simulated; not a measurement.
{"formula": "SrYRh2Zn", "space_group": "Imm2", "property": "relaxed structure and formation energy", "method": {"name": "r²SCAN", "program": "dft", "known_error": "On alloys and other crystals with few anions or none in our tests, it missed measured formation enthalpies by 0.05 eV per atom and volumes by 1.5% on average. Its competing phases and elements may have used any of our builds. Put on one zero, their energies agreed within 0.13 meV per atom in nine of ten, but about one magnetic run in fifty ended in another state."}, "notes": ["A learned potential took the relaxation's first steps, and DFT finished it. No distortion of lower symmetry was looked for, except any that an order of spins or orbitals brings, so the crystal may be unstable against one.", "The hull is built from a list of measured and predicted phases of these elements, in the same method. Most of those were relaxed by a learned potential and then loosely by DFT, which in a few left the potential's cell as it was.", "In our tests the cohesive energies of 22 transition metals missed by 0.4 eV per atom on average, and a compound carries its elements' errors in proportion.", "The states at the Fermi level are averaged over about 0.1 eV.", "Our list of phases has no other structure of this formula, so none was compared."], "structure": {"cell": {"a": 4.101, "b": 5.913, "c": 8.645}, "sites": [["Sr", "2a", 0, 0, 0], ["Y", "2a", 0, 0, 0.3994], ["Rh", "4d", 0, 0.2602, 0.7075], ["Zn", "2b", 0, 0.5, 0.1995]], "relaxed_in": "r²SCAN", "before_relaxation": {"source": "a calculated one from the Open Quantum Materials Database", "space_group": "Imm2", "cell": {"a": 4.151, "b": 5.95, "c": 8.695}, "sites": [["Sr", "2a", 0, 0, 0], ["Y", "2a", 0, 0, 0.4026], ["Rh", "4d", 0, 0.2643, 0.708], ["Zn", "2b", 0, 0.5, 0.2012]]}}, "values": {"formation_energy_eV_per_atom": -0.548, "energy_above_hull_meV_per_atom": 63, "cohesive_energy_eV_per_atom": 4.2, "band_gap_eV": 0.0, "states_at_fermi_level_per_eV_per_atom": 0.43, "unenhanced_sommerfeld_coefficient_mJ_per_K2_per_mol_of_atoms": 1.02, "density_g_per_cm3": 7.09, "volume_Å3_per_atom": 20.97, "magnetic_order": "none", "dimensions_of_bonding": 3, "is_polar": true, "nearest_neighbours_Å": {"Rh–Zn": 2.56, "Sr–Rh": 2.96, "Y–Rh": 2.99}, "neighbours": {"Sr": "6 Rh (2 at 2.96 and 4 at 3.07 Å), 4 Zn (2 at 3.31 and 2 at 3.42 Å) and 5 Y (1 at 3.45 and 4 at 3.70 Å)", "Y": "6 Rh (4 at 2.99 and 2 at 3.08 Å), 4 Zn (2 at 3.31 and 2 at 3.42 Å) and 5 Sr (1 at 3.45 and 4 at 3.70 Å)", "Rh": "2 Zn at 2.56 Å (106° apart), 2 Rh at 2.84 and 3.08 Å, 3 Sr (1 at 2.96 and 2 at 3.07 Å) and 3 Y (2 at 2.99 and 1 at 3.08 Å)", "Zn": "4 Rh at 2.56 Å, 4 Y (2 at 3.31 and 2 at 3.42 Å) and 4 Sr (2 at 3.31 and 2 at 3.42 Å) [icosahedron]"}, "lowest_mixture_of_other_formulas": [{"formula": "Y2Rh3Zn", "space_group": "R-3m", "share_of_atoms": 0.6, "formation_energy_eV_per_atom": -0.77, "structure_is_by_analogy": true}, {"formula": "Sr2RhZn", "space_group": "R3m", "share_of_atoms": 0.4, "formation_energy_eV_per_atom": -0.373, "structure_is_from": "Alexandria"}], "energy_above_that_mixture_meV_per_atom": 63}, "notes_on_the_results": {"notes": ["The formation energy is relative to fcc Sr (ferromagnetic in r²SCAN, unlike the real metal; the moments lower that metal by about 8 meV per Sr atom), hcp Y (ferromagnetic in r²SCAN, unlike the real metal; the moments lower that metal by about 40 meV per Y atom), fcc Rh and hcp Zn.", "No lower state came from starting with parallel spins."]}, "run_times": {"relaxation_and_ground_state": ["The learned potential PET-MAD, first guess at the structure, which DFT may not use (5 atoms): 13 s on 4 vCPUs (AMD EPYC).", "r²SCAN single point, 5 runs (5 atoms): from 7 s (288 k-points, light settings) to 19 s (864 k-points) on 4 vCPUs (Intel Xeon), summing to 71 s.", "r²SCAN relaxation (5 atoms, 576 k-points, 6 steps): 21 s on 16 vCPUs (Intel Xeon).", "r²SCAN single point with band energies (5 atoms, 576 k-points, bands at 331 k-points): 35 s on 4 vCPUs (Intel Xeon).", "Together these used 14 vCPU-minutes."]}}